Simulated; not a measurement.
{"formula": "La2MoN3", "space_group": "Immm", "property": "orbital make-up of the electronic states", "method": {"name": "r²SCAN, with Löwdin's projections of the states", "program": "our DFT code", "known_error": "In our tests on 61 crystals, our DFT code and VASP agreed within 0.05 eV on a centre and 1 point on a share nine times in ten, but another choice of orbitals often changes a share by 10 to 60% of itself, and typically moves a centre by 0.1 eV, or by 0.3 for an early metal's d and 0.7 for a metal's p."}, "notes": ["Our DFT code projects the states on free atoms' orbitals, made orthogonal by Löwdin's method, and our own script averages over energy, so counts and shares are approximate.", "A shell's centre is the mean energy of the middle 80% of its filled states, over all its element's atoms, and its marks are the means around their 10% and 90% points. Its count includes its share of the bonds, so a formally empty shell has one too.", "What a shell has below the lowest energy that is counted, as in the 2s bands of N, O and F, is left out, so its count can be short.", "Energies are from the Fermi level, and states are counted down to −12 eV. A shell may have gaps between its marks, so its centre is a mean and needn't be a level. Weight in a distant band can pull a mark far out, and the centre too.", "Densities of states are of both spins, and are converged to about 5%, except beside narrow peaks and in dips. Those at the Fermi level are averaged over about 0.1 eV, so beside a steep edge they take in its tail.", "The rest of the states lies in shells that aren't named, such as most elements' outer s, or in no orbital, as between the atoms. Most metals' empty p shells aren't projected on, so their neighbours' counts and shares take in part of that weight.", "The d shell of La is wide enough to take in part of the neighbours' states, so its weight in the filled states and at the Fermi level can be too high.", "The f shell of La is empty in the free atom, so its count is mixed in from other states, and its weight in the filled states and at the Fermi level depends much on the projection."], "values": {"filled_shells": {"La 5d": {"electrons_per_atom": 1.5, "centre_eV": -3.13, "lower_mark_eV": -5.0, "upper_mark_eV": -0.8}, "La 4f": {"electrons_per_atom": 0.2, "centre_eV": -2.47, "lower_mark_eV": -4.5, "upper_mark_eV": -0.5}, "Mo 4d": {"electrons_per_atom": 4.2, "centre_eV": -3.37, "lower_mark_eV": -5.5, "upper_mark_eV": -0.6}, "N 2p": {"electrons_per_atom": 3.9, "centre_eV": -3.43, "lower_mark_eV": -5.3, "upper_mark_eV": -1.9}}, "states_at_the_fermi_level_per_eV_per_atom": 0.45, "mean_states_per_eV_per_atom_in_ranges_from_the_fermi_level": {"−1.5 to 0 eV": 0.22, "−0.3 to 0 eV": 0.34, "0 to 0.3 eV": 0.47, "0 to 1.5 eV": 0.49}, "shares_at_the_fermi_level_percent": {"Mo 4d": 44, "La 5d": 27, "N 2p": 20, "La 4f": 6, "the rest": 3}, "states_at_the_fermi_level_per_eV_per_atom_of_its_element": {"La 5d": 0.36, "La 4f": 0.077, "Mo 4d": 1.17, "N 2p": 0.18}}, "structure": {"cell": {"a": 3.629, "b": 4.018, "c": 13.043}, "sites": [["La", "4i", 0, 0, 0.3538], ["Mo", "2a", 0, 0, 0], ["N", "2d", 0.5, 0, 0.5], ["N", "4i", 0, 0, 0.1552]], "relaxed_in": "r²SCAN", "starting_structure": "a calculated one from the Alexandria database"}, "ground_state": {"method": "r²SCAN", "program": "our DFT code", "energy_above_hull_meV_per_atom": 39, "magnetic_order": "none"}, "notes_on_the_results": {"notes": ["Within 1.5 eV of the Fermi level the density of states, per eV and atom and averaged over about 0.1 eV, is highest (0.57) at +0.70 eV. Within 1.5 eV of the Fermi level it is lowest (0.14) at −1.05 eV."]}, "run_times": {"this_property": ["Our DFT code, r²SCAN single point with density of states (6 atoms, 10×10×10 k-mesh, 19×19×19 k-mesh for the density of states): 19 s on 16 vCPUs (AMD EPYC)."]}}